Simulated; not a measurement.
{"formula": "Ba8Pd5Pt", "space_group": "I-4", "property": "Bader charges", "method": {"name": "r²SCAN, with Bader's analysis of the density", "program": "our DFT code", "known_error": "In our tests on over 100 crystals, our DFT code's and VASP's mean charges of an element differed by 0.01 e in the median, and by about 0.3 e at most, in perchlorates, where our DFT code's match a calculation with all the electrons."}, "notes": ["A Bader charge is not an oxidation state: in a salt it's usually smaller, and in an alloy it also counts how the atoms share the space.", "Our own script averages the atoms' charges, and gives any maximum of the density on a bond between two like atoms of a non-metal or metalloid to those atoms.", "Electrons between the atoms, as in an electride, count as an atom's unless the density has a maximum there.", "The values leave out spin–orbit coupling."], "structure": {"cell": {"a": 9.789, "c": 9.783}, "sites": [["Ba", "8g", 0.0613, 0.3132, 0.9392], ["Ba", "8g", 0.0615, 0.1904, 0.313], ["Pd", "2a", 0, 0, 0], ["Pd", "8g", 0.124, 0.2505, 0.6262], ["Pt", "2c", 0, 0.5, 0.25]], "relaxed_in": "r²SCAN", "starting_structure": "a calculated one from the Alexandria database"}, "values": {"mean_charges_e": {"Ba": 1.12, "Pd": -1.46, "Pt": -1.65}, "mean_basin_volumes_Å3": {"Ba": 29.6, "Pd": 38.5, "Pt": 39.7}}, "ground_state": {"method": "r²SCAN", "program": "our DFT code", "energy_above_hull_meV_per_atom": 27, "magnetic_order": "none"}, "run_times": {"this_property": ["Our DFT code, r²SCAN single point with Bader charges (14 atoms, 192 k-points): 39 s on 16 vCPUs (Intel Xeon)."]}}